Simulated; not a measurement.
{"formula": "C5H8CuO5", "space_group": "P2_1/c", "property": "refractive index and optical absorption", "method": {"name": "r²SCAN+rVV10 by independent particles, moved to HSE06's gap, without excitons, local fields, phonons or spin–orbit coupling", "program": "dft", "known_error": "We have no test on magnets, and in our tests on 54 other crystals with direct gaps over 1.2 eV, it missed the refractive index measured below the gap by 3% on average."}, "notes": ["The onsets share the error of HSE06's gap. In our tests on nine magnetic oxides of copper, HSE06's gap was always wider than the measured one, by 1.4 eV on average.", "Coordinates of k are in the reciprocal axes of the conventional cell.", "The remaining notes are on the crystal's structure and ground state.", "r²SCAN binds monovalent Cu in oxides too weakly against divalent Cu and the metal, by about 0.1 eV for each Cu atom in our test against measurement. So it makes Cu₂O unstable against CuO and Cu, though the real one is stable.", "Without a U, the gap in r²SCAN+rVV10 of a compound with moments on an open d shell can be several times too narrow.", "r²SCAN+rVV10 can choose the wrong magnetic order, or give one to a crystal that really has none."], "caution": "Some of these results are doubtful; see the notes after them.", "structure": {"cell": {"a": 8.591, "b": 8.476, "c": 9.25, "beta": 105.35}, "sites": [["Cu", "4e", 0.1683, 0.1326, 0.3745], ["H", "4e", 0.1467, 0.5802, 0.0712], ["H", "4e", 0.1856, 0.0952, 0.6392], ["H", "4e", 0.192, 0.6382, 0.395], ["H", "4e", 0.3265, 0.732, 0.0183], ["H", "4e", 0.4003, 0.5924, 0.4589], ["H", "4e", 0.4133, 0.5136, 0.8592], ["H", "4e", 0.444, 0.7013, 0.787], ["H", "4e", 0.4709, 0.0322, 0.7723], ["C", "4e", 0.1267, 0.6272, 0.6742], ["C", "4e", 0.2451, 0.1187, 0.0938], ["C", "4e", 0.2719, 0.5581, 0.6261], ["C", "4e", 0.2982, 0.6447, 0.4904], ["C", "4e", 0.4235, 0.5766, 0.759], ["O", "4e", 0.0725, 0.5553, 0.7709], ["O", "4e", 0.0681, 0.7445, 0.1182], ["O", "4e", 0.2031, 0.0199, 0.5645], ["O", "4e", 0.2104, 0.2071, 0.1916], ["O", "4e", 0.2628, 0.1703, 0.9718]], "relaxed_in": "r²SCAN+rVV10", "starting_structure": "a measured one from the Crystallography Open Database"}, "values": {"refractive_index_at_long_wavelengths": 1.62, "electronic_permittivity": 2.64, "refractive_index_at_589_nm": 1.64, "refractive_index_at_589_nm_by_polarisation": {"nearly perpendicular to the bc plane": 1.54, "along b": 1.69, "at 8° from c": 1.7}, "birefringence_at_long_wavelengths": 0.148, "birefringence_at_589_nm": 0.159, "abbe_number": 46, "onset_of_direct_absorption_at_1_per_μm_eV": 4.36, "onset_above_band_gap_eV": 0.1, "onset_of_direct_absorption_at_10_per_μm_eV": 4.41, "direct_absorption_at_589_nm_per_μm": 0, "efficiency_of_an_ideal_solar_cell_0.5_μm_thick_by_direct_absorption_percent": 0.0}, "ground_state": {"method": "r²SCAN+rVV10", "program": "dft", "energy_above_hull_meV_per_atom": 131, "magnetic_order": "ferromagnetic", "kind_of_order_is_decided_in_this_method": false}, "notes_on_the_results": {"notes": ["Every transition is moved up by 2.53 eV, which makes the least direct gap 4.36 eV, as in HSE06. The band gap in HSE06 is 4.26 eV, and without a phonon or the flip of a spin nothing is absorbed between the two.", "The transition across r²SCAN+rVV10's least direct gap, at a point near k = (0.5, 0.25, 0), is weak: its Kane energy 2|p|²/m is 0.02 eV, as a mean over polarisations. The first transition at that point whose mean Kane energy is 1 eV or more lies 1.48 eV higher. But absorption is strong just above that gap, so the transition across the least direct gap doesn't describe the edge.", "The polarisations' onsets lie close together: their spread, from where one reaches 1 per μm to where all do, is 0.05 eV.", "Up to 11 eV, the mean ε₂, smoothed by 0.1 eV, has 5 peaks, of which the lowest in energy and the most prominent are 0.46 at 4.5 eV, 1.8 at 5.9 eV, 0.80 at 6.5 eV and 1.8 at 9.8 eV.", "The shift exceeds the gap that it corrects, so the strength of the absorption near the edge is uncertain. Where that absorption is strong, the index is uncertain too, even at long wavelengths. In a magnet one shift for all transitions is crude, and those within an ion's own shell, which colour many such crystals, are missing. Local fields would lower the index and the absorption most for light polarised perpendicular to its layers. In our tests on four layered semiconductors, that index less the one within the layers was 0.2 to 0.6 too high, so a large birefringence may be half the real one, and a small one many times too small or of the wrong sign.", "The remaining notes are on the crystal's structure and ground state.", "The magnetic order is undecided, since the lowest states are too close to rank with confidence."]}, "run_times": {"this_property": ["HSE06 single point with band energies (76 atoms, 12 k-points, bands at 8 k-points, spin-polarised): 76 s on 32 vCPUs (AMD EPYC).", "r²SCAN+rVV10 single point with independent-particle optics (76 atoms, 72 k-points, 36-point k-mesh for the optics, 324 bands, k·p interpolation between the k-points, spin-polarised): 2.1 min on 16 vCPUs (AMD EPYC).", "r²SCAN+rVV10 single point with independent-particle optics (76 atoms, 72 k-points, 1 k-point for the optics, 95 empty bands, spin-polarised): 2.4 min on 16 vCPUs (AMD EPYC).", "Together these used 1.9 vCPU-hours."]}}